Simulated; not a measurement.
{"formula": "SrCaZnP2", "space_group": "Cmc2_1", "property": "infrared spectrum", "method": {"name": "r²SCAN, from the harmonic vibrations at Γ and the Born charges", "program": "dft", "known_error": "In our tests of r²SCAN on 200 measured infrared and Raman lines of 41 crystals, half of the frequencies were within 1.6% and nine in ten within 7%, soft ones worst, but no intensity was compared with a measurement."}, "notes": ["By symmetry, the optical modes are 5A2, seen in Raman spectra alone; and 9A1 + 4B1 + 9B2, seen in both Raman and infrared spectra.", "Only a few kinds of bond are examined in naming a mode's motion, so it may also stretch others.", "The lines are at their harmonic, transverse frequencies. Stability away from Γ wasn't calculated. Intensities are areas, averaged over directions and for a mole of the formula as it's written. A relative one has the largest as 100, and is null where symmetry forbids the line. Brackets give the direction of the field that is absorbed. Only the main shares of the kinetic energy are given.", "The remaining notes are on the crystal's structure and ground state.", "The gap in r²SCAN is typically 20 to 30% too narrow, by our tests."], "values": {"infrared_active_lines": 22, "strongest_line_cm-1": 258, "its_intensity_km_per_mol": 856, "total_intensity_km_per_mol": 2440, "highest_polar_longitudinal_frequency_cm-1": 334, "lines": [{"frequency_cm-1": 87, "symmetry": "A1 (∥ c)", "relative_intensity": 0, "raman_active": true, "kinetic_energy": "Sr 60%, Zn 34%"}, {"frequency_cm-1": 91, "symmetry": "A2", "relative_intensity": null, "raman_active": true, "kinetic_energy": "Sr 87%"}, {"frequency_cm-1": 96, "symmetry": "B2 (∥ b)", "relative_intensity": 0, "raman_active": true, "kinetic_energy": "Zn 67%, Sr 20%"}, {"frequency_cm-1": 98, "symmetry": "A1 (∥ c)", "relative_intensity": 1, "raman_active": true, "kinetic_energy": "Zn 61%, Sr 30%"}, {"frequency_cm-1": 105, "symmetry": "B1 (∥ a)", "relative_intensity": 0, "raman_active": true, "kinetic_energy": "Sr 62%, Zn 17%, Ca 16%"}, {"frequency_cm-1": 117, "symmetry": "B2 (∥ b)", "relative_intensity": 0, "raman_active": true, "kinetic_energy": "Sr 73%, Zn 26%"}, {"frequency_cm-1": 123, "symmetry": "A2", "relative_intensity": null, "raman_active": true, "kinetic_energy": "Zn 73%"}, {"frequency_cm-1": 124, "symmetry": "A1 (∥ c)", "relative_intensity": 5, "raman_active": true, "kinetic_energy": "Sr 42%, Ca 25%, Zn 21%"}, {"frequency_cm-1": 143, "symmetry": "A1 (∥ c)", "relative_intensity": 2, "raman_active": true, "kinetic_energy": "Ca 58%, P 29%"}, {"frequency_cm-1": 151, "symmetry": "B2 (∥ b)", "relative_intensity": 11, "raman_active": true, "kinetic_energy": "Zn 43%, Sr 38%"}, {"frequency_cm-1": 161, "symmetry": "B1 (∥ a)", "relative_intensity": 0, "raman_active": true, "kinetic_energy": "Zn 39%, Ca 32%, P 29%"}, {"frequency_cm-1": 170, "symmetry": "A1 (∥ c)", "relative_intensity": 0, "raman_active": true, "kinetic_energy": "Zn 32%, Sr 24%, Ca 23%"}, {"frequency_cm-1": 175, "symmetry": "B2 (∥ b)", "relative_intensity": 12, "raman_active": true, "kinetic_energy": "Ca 38%, P 30%, Sr 28%"}, {"frequency_cm-1": 185, "symmetry": "A2", "relative_intensity": null, "raman_active": true, "kinetic_energy": "Ca 91%"}, {"frequency_cm-1": 212, "symmetry": "B2 (∥ b)", "relative_intensity": 28, "raman_active": true, "kinetic_energy": "P 66%, Zn 26%", "motion": "stretches Zn–P"}, {"frequency_cm-1": 221, "symmetry": "A1 (∥ c)", "relative_intensity": 60, "raman_active": true, "kinetic_energy": "P 72%, Ca 19%"}, {"frequency_cm-1": 233, "symmetry": "A2", "relative_intensity": null, "raman_active": true, "kinetic_energy": "P 96%"}, {"frequency_cm-1": 240, "symmetry": "A1 (∥ c)", "relative_intensity": 2, "raman_active": true, "kinetic_energy": "P 75%, Ca 17%", "motion": "stretches Zn–P"}, {"frequency_cm-1": 249, "symmetry": "B2 (∥ b)", "relative_intensity": 5, "raman_active": true, "kinetic_energy": "Ca 51%, P 44%"}, {"frequency_cm-1": 251, "symmetry": "A1 (∥ c)", "relative_intensity": 20, "raman_active": true, "kinetic_energy": "P 75%, Ca 24%", "motion": "stretches Zn–P"}, {"frequency_cm-1": 258, "symmetry": "B1 (∥ a)", "relative_intensity": 100, "raman_active": true, "kinetic_energy": "P 69%, Ca 22%"}, {"frequency_cm-1": 265, "symmetry": "B2 (∥ b)", "relative_intensity": 32, "raman_active": true, "kinetic_energy": "P 59%, Ca 39%"}, {"frequency_cm-1": 269, "symmetry": "A2", "relative_intensity": null, "raman_active": true, "kinetic_energy": "P 79%, Zn 19%", "motion": "stretches Zn–P"}, {"frequency_cm-1": 272, "symmetry": "B1 (∥ a)", "relative_intensity": 1, "raman_active": true, "kinetic_energy": "P 73%", "motion": "stretches Zn–P"}, {"frequency_cm-1": 277, "symmetry": "B2 (∥ b)", "relative_intensity": 0, "raman_active": true, "kinetic_energy": "P 93%", "motion": "stretches Zn–P"}, {"frequency_cm-1": 290, "symmetry": "B2 (∥ b)", "relative_intensity": 1, "raman_active": true, "kinetic_energy": "P 61%, Ca 36%"}, {"frequency_cm-1": 299, "symmetry": "A1 (∥ c)", "relative_intensity": 2, "raman_active": true, "kinetic_energy": "P 80%"}]}, "structure": {"cell": {"a": 4.147, "b": 16.181, "c": 6.949}, "sites": [["Sr", "4a", 0, 0.203, 0], ["Ca", "4a", 0, 0.028, 0.3146], ["Zn", "4a", 0, 0.4083, 0.1597], ["P", "4a", 0, 0.1625, 0.5717], ["P", "4a", 0, 0.4419, 0.5216]], "relaxed_in": "r²SCAN", "starting_structure": "a calculated one from the Open Quantum Materials Database"}, "ground_state": {"method": "r²SCAN", "program": "dft", "energy_above_hull_meV_per_atom": 0, "magnetic_order": "none"}, "notes_on_the_results": {"notes": ["The Born charges, as means over directions and each element's atoms, are 2.49 for Sr, 2.01 for Ca, 1.62 for Zn and −3.06 for P. A line's dipole needn't follow from the mean Born charges, since their principal values run from 1.84 to 3.44 for Sr and from 1.37 to 2.37 for Ca."]}, "run_times": {"this_property": ["r²SCAN DFPT Γ-point phonons, permittivity and Born charges with their ground state (10 atoms, 135 k-points, 288-point k-mesh for the density and further k-points of its own for the field's response): 73 s on 16 vCPUs (AMD EPYC)."]}}